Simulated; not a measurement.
{"film": "organosilicate glass (SiCOH) with two methyl groups to three Si", "guest": "Ti", "charge": "0", "method": "Plane-wave PAW DFT in our DFT code, at Γ, in fixed periodic cells with one added atom of the guest. Many starts were proposed by a learned potential, and r²SCAN found every structure here, with a cutoff of 330 eV, coarse grids and a held total spin. Energies are single points at those structures, with a free spin and the program's search for lower electronic states, in r²SCAN, r²SCAN+rVV10 and PBEsol at 570 eV, and in HSE06 and DD-PBE0 at 510 eV. (The cutoffs are smooth, and the program's warnings quote their upper ends, 10% higher.) Another method may prefer another site, spin or path than r²SCAN's. DD-PBE0 is PBE0 with 1/ε∞ of exact exchange, here 0.48. A full shell with a wide gap was tested for a magnetic state only in r²SCAN. There is no spin–orbit coupling, and no thermal or zero-point term. A cell's highest filled and lowest empty Kohn–Sham levels are given where they lie at the guest, shifted for its images, which can put them outside the gap.", "cells": "The film is modelled by 5 periodic cells, with no surface, which were chosen from 12 for a low energy and a wide gap. Each was built from chosen groups, with no dangling bond, by Wooten, Winer and Weaire's bond switching on our own rough springs, at a chosen 1.45 g/cm³, so its chemistry is assumed, and a deposited film has more defects. The learned potential PET-MAD-S 1.6 then relaxed each, with or without a brief anneal, and kept whichever of 50 or more local disturbances lowered it, and r²SCAN+rVV10 relaxed it to zero stress. This record uses 4 of them.", "check_against_measurements": "This film and charge haven't been checked. In the method's main check, which it missed, singly charged ions' barriers in SiO₂ and As₂Se₃ were about a quarter too low. Six looser comparisons were from 56% too low to 31% too high, and four disputed or doubtful measurements were missed by factors of 2 to 9.", "known_errors": "Cells' barriers scatter by a median 21% of their mean. A missed chain leaves a barrier too high, and a missed site too low. Searched twice as hard from another seed, 11 barriers under 2.8 eV moved by a mean of 7% (37% at worst). Higher ones are usually too high: 11 moved by a mean of 12% (39% at worst), mostly downwards. The RPA, at r²SCAN's structures, differed from 113 full shells' barriers by a mean of 4%, and VASP's r²SCAN from 14 barriers by 1%. In cells four times as large, 9 barriers at charge +1 moved by a mean of 1.4%, and 3 other saddles weren't found again. Real films have rarer and deeper traps, and other defects, than a few small cells do.", "film_alone": {"atoms_in_a_cell": {"Si": 27, "C": 18, "O": 45, "H": 54}, "density_g_per_cm3": 1.6, "r²SCAN_permittivity_at_Γ_as_a_median_of_three_cells": {"static": 3.08, "optical": 2.09}, "gap_at_Γ_eV": {"r²SCAN": 6.3, "r²SCAN+rVV10": 6.16, "PBEsol": 5.66, "HSE06": 7.13, "DD-PBE0": 9.95}}, "definitions": "A cell's barrier is the highest top on the lowest chain of hops found that takes the guest from its lowest site to a site at least 10 Å away, and counts from the lowest site. The search, in r²SCAN, pulled the guest from the low sites in many directions, ran elastic bands between some of them, converged the saddles that mattered, and relaxed to both sides of each. The other methods were run only at the first site and r²SCAN's one or two highest tops, so they can miss their own highest. It's that atom's own barrier, with no field and no other defect. The charge is the whole cell's, and the barrier has no correction for its images. The film's strain energy is that of its atoms as they stand, with the guest taken away, over the untouched film. Its lasting change compares the last site with the first, each emptied and relaxed. Two of the film's atoms count as bonded up to 0.33 Å over their covalent radii's sum, unless both are Si, Ge, B or P and they share two or more N, O or C neighbours. A bond is listed as broken or made only if their distance also changes by over 0.5 Å, and a metal's contacts with metals, Si or Ge aren't listed.", "this_charge's_mean_energy_over_the_stablest_at_mid-gap_eV": {"r²SCAN": 0.78, "HSE06": 1.13}, "methods_spread_percent_of_r²SCAN's": 20, "methods_agree_on_the_cells'_order": false, "rates": {"about": "log₁₀ of the rate a second of such a move, from each method's mean barrier, with an assumed prefactor of 10¹³ a second, no field, and the film and the charge unchanged. An error of 0.2 eV is 1.5 powers of ten at 400 °C.", "100 °C": {"r²SCAN": -29.8, "r²SCAN+rVV10": -29.9, "PBEsol": -28.3, "HSE06": -31.7, "DD-PBE0": -37.0, "r²SCAN's_slowest_and_fastest_cells": [-39.6, -23.9]}, "400 °C": {"r²SCAN": -10.7, "r²SCAN+rVV10": -10.8, "PBEsol": -9.9, "HSE06": -11.8, "DD-PBE0": -14.7, "r²SCAN's_slowest_and_fastest_cells": [-16.2, -7.5]}}, "by_cell": {"cell 1": {"search": "426 pulls (97 of them drawing together atoms of the film that had lost a bond) and 9 bands met 390 sites and 10 converged saddles, in 28,229 force calls, of which the last 8,456 gained little or nothing.", "r²SCAN": {"lowest_site": {"film's_bonds_changed": {"broken": {"Si–O": 2, "C–H": 1}, "made": {"Si–C": 1, "Si–H": 1}}, "neighbours_Å": "O 1.85, O 1.89, O 2.21", "guest's_Bader_charge_e": 1.5, "cell's_moment_μB": 2.0, "guest's_Hirshfeld_moment_μB": 1.67, "highest_filled_level": {"over_the_film's_valence_edge_eV": 4.27, "share_on_the_guest": 0.82}, "lowest_empty_level": {"over_the_film's_valence_edge_eV": 6.15, "share_on_the_guest": 0.62}, "film's_strain_energy_eV": 9.19}, "highest_top": {"distance_from_the_lowest_site_Å": 8.0, "film's_bonds_changed_since_then": {"broken": {"Si–C": 1, "Si–H": 1, "Si–O": 1}, "made": {"Si–O": 2, "C–H": 1}}, "neighbours_Å": "O 1.96, H 2.07, H 2.08, H 2.23, H 2.37", "guest's_Bader_charge_e": 1.03, "cell's_moment_μB": 2.0, "guest's_Hirshfeld_moment_μB": 2.31, "highest_filled_level": {"over_the_film's_valence_edge_eV": 4.4, "share_on_the_guest": 0.64}, "film's_strain_energy_eV": 6.63}, "hops": [{"top_eV": 3.52, "top_is": "the highest point of a pull or a band, as no saddle converged", "neighbours_at_the_top_Å": "O 1.94, O 2.10, O 2.18, O 2.33", "next_site_eV": 0.88, "neighbours_there_Å": "O 1.98, O 2.02, O 2.23, H 2.27, O 2.40, O 2.52", "guest_moves_Å": 1.3, "film's_largest_move_Å": 4.2, "lesser_sites_passed": 3}, {"top_eV": 3.54, "top_is": "the highest point of a pull or a band, as no saddle converged", "neighbours_at_the_top_Å": "O 1.85, H 2.09, O 2.15, O 2.40, Si 2.61, O 2.62", "next_site_eV": 0.83, "neighbours_there_Å": "O 1.89, O 1.99, O 2.13, O 2.45, O 2.66", "guest_moves_Å": 1.2, "film's_largest_move_Å": 2.6, "lesser_sites_passed": 1}, {"top_eV": 3.73, "top_is": "the highest point of a pull or a band, as no saddle converged", "next_site_eV": 1.41, "guest_moves_Å": 4.3, "film's_largest_move_Å": 4.7, "lesser_sites_passed": 2}, {"top_eV": 3.77, "top_is": "the highest point of a pull or a band, as no saddle converged", "neighbours_at_the_top_Å": "O 1.87, O 2.08, O 2.17, O 2.25", "next_site_eV": 1.54, "neighbours_there_Å": "O 1.99, O 2.20, O 2.21, O 2.32, O 2.40, O 2.42", "guest_moves_Å": 1.0, "film's_largest_move_Å": 2.2}, {"top_is": "the highest point of a pull or a band, as no saddle converged", "neighbours_at_the_top_Å": "O 1.96, H 2.07, H 2.08, H 2.23, H 2.37", "next_site_eV": 1.27, "guest_moves_Å": 3.0, "film's_largest_move_Å": 2.1, "lesser_sites_passed": 2}, {"top_eV": 3.37, "top_is": "the highest point of a pull or a band, as no saddle converged", "neighbours_at_the_top_Å": "O 1.85, H 2.17, O 2.27, O 2.42, O 2.44", "next_site_eV": 1.42, "neighbours_there_Å": "O 1.90, O 2.17, O 2.28, O 2.49, O 2.52", "guest_moves_Å": 6.4, "film's_largest_move_Å": 3.4, "lesser_sites_passed": 7}], "film's_bonds_changed_at_the_end": {"broken": {"Si–C": 1, "Si–H": 1, "Si–O": 1}, "made": {"Si–O": 2, "Si–Si": 1, "C–H": 1}}, "lasting_change_in_the_film_eV": -6.91}}, "cell 2": {"search": "15 paths that a learned potential proposed, 682 pulls (57 of them drawing together atoms of the film that had lost a bond) and 21 bands met 531 sites and 75 converged saddles, in 47,536 force calls, of which the last 7,786 gained little or nothing. It had gone on from a lower site that was found after it first ended.", "r²SCAN": {"lowest_site": {"film's_bonds_changed": {"broken": {"Si–O": 1, "C–H": 1}, "made": {"Si–H": 1}}, "neighbours_Å": "O 1.96, C 2.24, O 2.28, O 2.32, O 2.54", "guest's_Bader_charge_e": 1.48, "cell's_moment_μB": 2.0, "guest's_Hirshfeld_moment_μB": 1.74, "highest_filled_level": {"over_the_film's_valence_edge_eV": 5.08, "share_on_the_guest": 0.82}, "lowest_empty_level": {"over_the_film's_valence_edge_eV": 6.38, "share_on_the_guest": 0.74}, "film's_strain_energy_eV": 7.39}, "highest_top": {"distance_from_the_lowest_site_Å": 2.9, "film's_bonds_changed_since_then": {"broken": {"Si–H": 1, "C–H": 2}, "made": {"Si–O": 1, "C–H": 1, "H–H": 1}}, "neighbours_Å": "H 1.98, C 2.13, O 2.17, O 2.21", "guest's_Bader_charge_e": 1.46, "cell's_moment_μB": 2.0, "guest's_Hirshfeld_moment_μB": 1.77, "lowest_empty_level": {"over_the_film's_valence_edge_eV": 4.78, "share_on_the_guest": 0.63}, "film's_strain_energy_eV": 6.12}, "hops": [{"top_eV": 0.58, "next_site_eV": 0.14, "neighbours_there_Å": "O 1.96, O 2.18, C 2.21, O 2.28", "guest_moves_Å": 0.5, "film's_largest_move_Å": 0.8, "lesser_sites_passed": 1}, {"top_eV": 2.62, "neighbours_at_the_top_Å": "H 1.77, C 1.97, O 2.24, O 2.27, O 2.37, O 2.40", "next_site_eV": 0.31, "neighbours_there_Å": "H 1.80, C 2.18, O 2.26, O 2.26", "guest_moves_Å": 2.5, "film's_largest_move_Å": 2.8}, {"top_eV": 2.73, "neighbours_at_the_top_Å": "H 1.98, C 2.13, O 2.17, O 2.21", "next_site_eV": 0.31, "neighbours_there_Å": "H 1.80, C 2.18, O 2.26, O 2.27", "guest_moves_Å": 0.0, "film's_largest_move_Å": 2.6}, {"top_eV": 2.13, "top_is": "the highest point of a pull or a band, as no saddle converged", "neighbours_at_the_top_Å": "O 2.36, O 2.49", "next_site_eV": 2.16, "neighbours_there_Å": "O 2.21, O 2.47", "guest_moves_Å": 1.3, "film's_largest_move_Å": 2.5, "lesser_sites_passed": 2}, {"top_eV": 2.62, "top_is": "the highest point of a pull or a band, as no saddle converged", "neighbours_at_the_top_Å": "H 2.03, O 2.29, H 2.31, O 2.62", "next_site_eV": 2.15, "neighbours_there_Å": "O 2.27, O 2.28, H 2.28", "guest_moves_Å": 2.7, "film's_largest_move_Å": 1.1}, {"top_eV": 2.41, "neighbours_at_the_top_Å": "H 2.14, H 2.25, H 2.38", "next_site_eV": 1.96, "neighbours_there_Å": "O 2.19, O 2.22", "guest_moves_Å": 10.1, "film's_largest_move_Å": 1.8, "lesser_sites_passed": 5}], "film's_bonds_changed_at_the_end": {"broken": {"Si–H": 1, "C–H": 2}, "made": {"Si–O": 1, "C–H": 3}}, "lasting_change_in_the_film_eV": -2.94}}, "cell 4": {"search": "287 pulls (30 of them drawing together atoms of the film that had lost a bond) and 17 bands met 242 sites and 17 converged saddles, in 17,723 force calls, of which the last 7,694 gained little or nothing.", "r²SCAN": {"lowest_site": {"film's_bonds_changed": {"broken": {"Si–O": 1}}, "guest's_Bader_charge_e": 1.46, "cell's_moment_μB": 2.0, "guest's_Hirshfeld_moment_μB": 1.57, "highest_filled_level": {"over_the_film's_valence_edge_eV": 4.34, "share_on_the_guest": 0.7}, "lowest_empty_level": {"over_the_film's_valence_edge_eV": 5.86, "share_on_the_guest": 0.77}, "film's_strain_energy_eV": 6.87}, "highest_top": {"distance_from_the_lowest_site_Å": 6.0, "film's_bonds_changed_since_then": {"broken": {"Si–O": 2}, "made": {"Si–O": 1}}, "neighbours_Å": "O 1.63, H 2.31, H 2.39, H 2.41, H 2.44", "cell's_moment_μB": 2.0, "guest's_Hirshfeld_moment_μB": 1.67, "highest_filled_level": {"over_the_film's_valence_edge_eV": 4.22, "share_on_the_guest": 0.49}, "lowest_empty_level": {"over_the_film's_valence_edge_eV": 5.32, "share_on_the_guest": 0.76}, "film's_strain_energy_eV": 8.19}, "hops": [{"top_eV": 2.45, "top_is": "the highest point of a pull or a band, as no saddle converged", "neighbours_at_the_top_Å": "O 1.97, O 2.23, O 2.25, O 2.28, O 2.31, Si 2.42, Si 2.63", "next_site_eV": 0.12, "neighbours_there_Å": "O 1.93, O 2.37, O 2.37, O 2.51, Si 2.54, O 2.73", "guest_moves_Å": 0.2, "film's_largest_move_Å": 2.2}, {"top_eV": 2.4, "neighbours_at_the_top_Å": "O 2.32, O 2.40, O 2.43, Si 2.45, O 2.48, O 2.63", "next_site_eV": 1.61, "guest_moves_Å": 0.8, "film's_largest_move_Å": 2.3, "lesser_sites_passed": 3}, {"top_eV": 2.1, "next_site_eV": 1.68, "guest_moves_Å": 0.8, "film's_largest_move_Å": 2.8}, {"top_eV": 2.3, "neighbours_at_the_top_Å": "O 1.73, O 2.17, O 2.52, O 2.86", "next_site_eV": 1.97, "guest_moves_Å": 1.8, "film's_largest_move_Å": 1.5, "lesser_sites_passed": 3}, {"top_eV": 2.9, "top_is": "the highest point of a pull or a band, as no saddle converged", "neighbours_at_the_top_Å": "O 1.63, H 2.31, H 2.39, H 2.41, H 2.44", "next_site_eV": 2.3, "guest_moves_Å": 6.7, "film's_largest_move_Å": 6.3, "lesser_sites_passed": 4}, {"top_eV": 2.77, "top_is": "the highest point of a pull or a band, as no saddle converged", "neighbours_at_the_top_Å": "O 1.65, H 2.14, H 2.44, H 2.48, O 2.70", "next_site_eV": 2.44, "neighbours_there_Å": "O 1.67, H 2.26, O 2.28, H 2.33, O 2.36", "guest_moves_Å": 2.8, "film's_largest_move_Å": 3.2, "lesser_sites_passed": 1}], "film's_bonds_changed_at_the_end": {"broken": {"Si–O": 2}, "made": {"Si–O": 1}}, "lasting_change_in_the_film_eV": 4.01}}}, "doubts": ["Some of these results are doubtful; see the notes after them."], "notes_on_the_results": {"doubts": ["The highest top in cell 1 is the highest point of a pull or a band, as no saddle converged, so it's rough.", "At the highest top in cell 2, in r²SCAN, r²SCAN+rVV10, PBEsol, HSE06 and DD-PBE0, an electron lies in the film, away from the guest.", "In cell 2 the single points put the barrier far from the search's own, so an electronic state probably differs.", "In the single step over the highest top in cell 2, one of the film's atoms moves 2.6 Å, and the guest only 0.0 Å. That may be what frees the guest, or a lower chain may avoid it.", "At the highest top in cell 3, in r²SCAN, r²SCAN+rVV10, PBEsol, HSE06 and DD-PBE0, an electron lies in the film, away from the guest.", "At the highest top in cell 3, the state in PBEsol has a moment of about 3 μB, but the structure was found with 2.", "At the highest top in cell 3, the program questions the state or energy in PBEsol (changed_orbitals).", "The highest top in cell 4 is the highest point of a pull or a band, as no saddle converged, so it's rough.", "In cell 4 the guest leaves the film damaged, so a lower way probably exists, which may be a collective one."]}, "run_times": ["further relaxations at one charge, in r²SCAN at the searches' cutoff, in our DFT code, 4 runs (145 atoms): 212 to 244 s each on one H100.", "a stretch of the search for hops, in r²SCAN at the searches' cutoff, in our DFT code, 13 runs (145 atoms): 268 to 4,285 s each on one H100.", "searches for saddles and their ends with a learned potential, and not DFT, 10 runs (145 atoms): 700 to 898 s each on one shared H100.", "single points in r²SCAN, with the search for lower states, in our DFT code, 15 runs (144 to 145 atoms): 55 to 1,445 s each on 8 vCPUs (AMD EPYC 9755).", "single points in r²SCAN, then r²SCAN+rVV10, then PBEsol, with the search for lower states, in our DFT code, 12 runs (145 atoms): 196 to 495 s each on 8 vCPUs (AMD EPYC 9755).", "single points in HSE06, then DD-PBE0, with the search for lower states, in our DFT code, 12 runs (145 atoms): 38 to 84 s each on one H100.", "relaxations of the film with the guest taken out, in r²SCAN at the searches' cutoff, in our DFT code, 5 runs (144 atoms): 268 to 550 s each on 4 vCPUs (AMD EPYC 9755).", "saddles from proposed paths, in r²SCAN at the searches' cutoff, in our DFT code, 3 runs (145 atoms): 523 to 971 s each on one H100.", "bands that could complete a lower chain, in r²SCAN at the searches' cutoff, in our DFT code (145 atoms): 119 s on one H100."]}